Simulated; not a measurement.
{"formula": "CaGe4O9", "space_group": "C2", "property": "pair of antisites", "of": {"defect": "Ca and Ge on each other's sites", "charge": 0}, "method": {"name": "r²SCAN supercell, relaxed in a fixed cell", "program": "dft", "known_error": "It wasn't checked against measurement; in our tests larger cells changed it by up to 0.52 eV, and may change it by more where the two atoms aren't neighbours or leave their sites."}, "notes": ["Only the neutral defect was calculated, though in a crystal with a gap a charged one may cost less.", "An element's sites are numbered in the order in which the structure lists them.", "The remaining notes are on the crystal's structure and ground state.", "The gap in r²SCAN is typically 20 to 30% too narrow, by our tests."], "structure": {"cell": {"a": 7.208, "b": 11.119, "c": 4.715, "beta": 116.13}, "sites": [["Ca", "2a", 0, 0, 0], ["Ge", "2a", 0, 0.6865, 0], ["Ge", "2b", 0, 0.5105, 0.5], ["Ge", "4c", 0.2249, 0.286, 0.3173], ["O", "2a", 0, 0.2295, 0], ["O", "4c", 0.1051, 0.8168, 0.8467], ["O", "4c", 0.1441, 0.5718, 0.8755], ["O", "4c", 0.2017, 0.4211, 0.4918], ["O", "4c", 0.2218, 0.6731, 0.4023]], "relaxed_in": "r²SCAN", "starting_structure": "a calculated one from the Open Quantum Materials Database"}, "values": {"energy_to_exchange_two_nearby_atoms_eV": null}, "ground_state": {"method": "r²SCAN", "program": "dft", "energy_above_hull_meV_per_atom": 27, "magnetic_order": "none"}, "notes_on_the_results": {"notes": ["Its energy isn't settled. One Ca lies 5.9 Å away, about as far as the supercell reaches, yet its bond to one O, which is 4.4 Å from the defect, goes from 2.57 to 3.00 Å. So the distortion may be that of the defect and its copies together, and a lone one's may differ. In a supercell of 70 atoms that repeats every 10.1 Å, the calculation gave 5.54 eV for the exchange of Ca–Ge2 (3.33 Å). A lone swap's energy in this crystal may be very different, so nothing here counts as a value. A learned potential (PET-OMat) gave DFT its first guess."]}, "run_times": {"this_property": ["The learned potential PET-OMat, relaxations of a supercell with an antisite pair (70 atoms, 5 defect positions): 1.8 min on 16 vCPUs (AMD EPYC).", "r²SCAN relaxation in a fixed cell, 5 runs (70 atoms, 9 k-points): from 30 s (6 steps) to 38 s (8 steps) on 16 vCPUs (AMD EPYC), summing to 2.8 min.", "r²SCAN single point, 10 runs (70 atoms): from 23 s (24 k-points) to 34 s (9 k-points, spin-polarised) on 16 vCPUs (AMD EPYC), summing to 5.0 min.", "r²SCAN single point, 2 runs (14 atoms): 9 s (45 k-points) and 16 s (120 k-points) on 4 vCPUs (AMD EPYC).", "Together these used 2.6 vCPU-hours.", "Its runs, timed or not, include those on the perfect crystal."]}}